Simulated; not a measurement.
{"formula": "SrCaF4", "space_group": "R-3m", "property": "point defect", "of": {"defect": "interstitial Sr"}, "method": {"name": "DD-RSH-CAM supercell at one k-point, with the atoms held where r²SCAN left them after a search in PBEsol, and corrected for its size", "program": "VASP 6.6.1, with our DFT code for the band gap and the permittivities, and pydefect 0.10.1 for the correction"}, "notes": ["Charges from +2 to 0 were calculated, in a supercell of 66 atoms whose images lie 10.5 Å apart. There, at one mean-value k-point, away from Γ, VASP relaxed five defect structures with PBEsol, and then, with r²SCAN, the best at each charge that the defect held. A relaxation stops, often at its first step in the second functional, once it is predicted to gain under 4 meV more in the first or 8 meV in the second, and that gain is counted. One that runs out of steps may have up to 50 meV left. The size correction (after Kumagai and Oba) uses a static permittivity of 6.8 to 7.6 by axis.", "Only its likeliest places were calculated, so a lower one may have been missed. Only the nearest neighbours are listed, so longer bonds may be left out.", "In our tests on seven alkali halides, DD-RSH-CAM's gap was within 0.45 eV of the measured one in five, and 0.8 and 1.3 eV too wide in the two fluorides. So this gap may be too wide, and levels may lie nearer one edge or both than is given.", "The remaining notes are on the crystal's structure and ground state.", "The gap of a halide in r²SCAN is typically 25 to 35% too narrow, by our tests."], "caution": "Some of these results are doubtful; see the notes after them.", "values": {"host_band_gap_eV": 12.97, "stable_charges": [2, 1, 0], "further_charges_may_be_stable": true, "transition_levels": [{"charges": "+2/+1", "above_valence_band_eV": 11.1, "below_conduction_band_eV": 1.87}, {"charges": "+1/0", "above_valence_band_eV": 11.4, "below_conduction_band_eV": 1.57}]}, "structure": {"cell": {"a": 3.979, "c": 19.408}, "sites": [["Sr", "3a", 0, 0, 0], ["Ca", "3b", 0, 0, 0.5], ["F", "6c", 0, 0, 0.1292], ["F", "6c", 0, 0, 0.3794]], "relaxed_in": "r²SCAN", "starting_structure": "a calculated one from the Alexandria database"}, "ground_state": {"method": "r²SCAN", "program": "our DFT code", "energy_above_hull_meV_per_atom": 15, "magnetic_order": "none"}, "notes_on_the_results": {"notes": ["VASP then ran DD-RSH-CAM on three of the defect's structures and on the perfect cell, with the atoms held. Those are the states that were stable in r²SCAN or might become so, and the hybrid hasn't tested any other charge. The valence-band top is the perfect cell's highest level, moved by r²SCAN's step from its k-point to the true top, and the gap of 13.0 eV is DD-RSH-CAM's by our DFT code. DD-RSH-CAM's share of exact exchange falls from 100% at short range to 46% at long range, which is the inverse of the crystal's electronic permittivity, and is half way between at 0.3 Å.", "As the Fermi level rises through the gap, the defect's charge goes from +2 to +1, then 0. (+2/+1) lies 11.10 eV above the valence-band top and 1.87 eV below the conduction-band bottom. (+1/0) lies 11.40 eV above the valence-band top and 1.57 eV below the conduction-band bottom. No negative state was found to be stable in the gap.", "Counting from the valence-band top, the study from r²SCAN's energies, in HSE06's gap of 9.0 eV, has (+2/+1) at 7.92 eV; (+1/0) at 8.44 eV. That puts (+2/+1) 1.12 eV and (+1/0) 0.60 eV below HSE06's conduction-band bottom.", "At a charge of +2, it has 8 F at 2.31 to 2.50 Å. At a charge of +1, with one unpaired electron and 42% of the atoms' spin on one Ca, it has 8 F at 2.29 to 2.58 Å. At a charge of 0, it has 7 F at 2.33 to 2.67 Å, and one Ca atom has moved 1.0 Å away from it.", "No run was made at a negative charge, since the search stops where PBEsol shows no level of the defect's own for more electrons, so such a state isn't ruled out.", "Another form of this crystal is 1 meV per atom lower, so this one may be unstable to a distortion that this supercell can't hold."], "on_the_method": {"known_error": "This sort of defect wasn't checked systematically, but donors' levels deeper than 0.1 eV were 0.4 eV from measured ones on average, and anion vacancies' 0.2 eV."}}, "run_times": {"this_property": ["Our DFT code, r²SCAN DFPT permittivity and Born charges with their ground state (6 atoms, 108 k-points, further k-points of its own for the field's response): 12 s on 4 vCPUs (AMD EPYC).", "Our DFT code, RPA@r²SCAN dielectric matrix at one q-point with its ground state (6 atoms, 4 k-points, 796 empty bands, 150 eV screening cutoff): 12 s on 4 vCPUs (Intel Xeon).", "Our DFT code, DD-RSH-CAM single point (6 atoms, 64 k-points): 6 s on 16 vCPUs (AMD EPYC).", "Our DFT code, DD-RSH-CAM's screened stand-in single point with band energies (6 atoms, 64 k-points, bands at 1 k-point): 15 s on 16 vCPUs (Intel Xeon).", "Our DFT code, r²SCAN single point (6 atoms, 108 k-points): 5 s on 4 vCPUs (Intel Xeon).", "Our DFT code, HSE06 single point with band energies (6 atoms, 64 k-points, bands at 1 k-point): 9 s on 16 vCPUs (AMD EPYC).", "Our DFT code, r²SCAN single point with band energies (6 atoms, 256 k-points, bands at 4 k-points): 8 s on 4 vCPUs (Intel Xeon).", "Our DFT code, r²SCAN DFPT Γ-point phonons, permittivity and Born charges with their ground state (6 atoms, 108 k-points, further k-points of its own for the field's response): 30 s on 4 vCPUs (Intel Xeon).", "pydefect, finite-size charge corrections, 8 runs: 2 to 3 s each on 4 vCPUs (AMD EPYC), summing to 21 s.", "Its runs, timed or not, include those on the perfect crystal, and the semilocal search for the defect's structures."]}}